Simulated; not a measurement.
{"series": "Loss of CO from Mo(CO)5Z (Z neutral) as a neutral molecule, in the gas", "what_changes": "the ligand Z, which stays", "about": "These values are gathered from the members' own records, and the series may have further members that aren't given here. A pair of members is compared in the methods that have both. The methods disagree on it if two put it in opposite orders, each by more than any stated margin, and it's otherwise too close to tell if one is within that margin. Signs are counted likewise. A percentage is null where the mean size is within the margin. Agreement between methods doesn't show that they're right.", "quantities": [{"quantity": "the reaction's enthalpy at 298 K, in kJ/mol", "methods_and_checks": ["Single points, in Gaussian bases, on PBE0-D3(BJ) structures, with shared vibrational and spin–orbit terms. CCSD(T) is in a triple-zeta basis, with MP2's correction to quadruple zeta. A member may never have been made. The check that follows covers only the members that are marked as within it. On 25 measured binding enthalpies of neutral ligands (mostly CO on transition metals, and amines and ethers on group 13), ωB97M-V is off by a mean of 13 kJ/mol (12%), and misses the marks that were set beforehand."]}, {"quantity": "the length of the bond that breaks, in Å", "methods_and_checks": ["Relaxed in PBE0-D3(BJ), in the DFT code. On 33 measured gas-phase bond lengths, PBE0-D3(BJ) is off by a mean of 0.009 Å (0.5%), and passes the marks that were set beforehand."], "members": [{"member": "Mo(C2H4)(CO)5 (Z = C2H4, ethylene)", "PBE0-D3(BJ)": 2.044}, {"member": "Mo(vtms)(CO)5 (Z = vtms, vinyltrimethylsilane)", "PBE0-D3(BJ)": 2.045}, {"member": "Mo(C2Me2)(CO)5 (Z = C2Me2, 2-butyne)", "PBE0-D3(BJ)": 2.042}, {"member": "Mo(CO)6 (Z = CO, carbonyl)", "PBE0-D3(BJ)": 2.051}, {"member": "Mo(CO)5(N2) (Z = N2, dinitrogen)", "PBE0-D3(BJ)": 2.049}, {"member": "Mo(CO)5(CNMe) (Z = CNMe, methyl isocyanide)", "PBE0-D3(BJ)": 2.044}, {"member": "Mo(CO)5(PF3) (Z = PF3, trifluorophosphine)", "PBE0-D3(BJ)": 2.049}, {"member": "Mo(CO)5(PH3) (Z = PH3, phosphine)", "PBE0-D3(BJ)": 2.042}, {"member": "Mo(CO)5(PMe3) (Z = PMe3, trimethylphosphine)", "PBE0-D3(BJ)": 2.038}, {"member": "Mo(CO)5(NMe3) (Z = NMe3, trimethylamine)", "PBE0-D3(BJ)": 2.039}, {"member": "Mo(CO)5(py) (Z = py, pyridine)", "PBE0-D3(BJ)": 2.04}, {"member": "Mo(CO)5(NCMe) (Z = NCMe, acetonitrile)", "PBE0-D3(BJ)": 2.043}, {"member": "Mo(CO)5(OH2) (Z = OH2, aqua)", "PBE0-D3(BJ)": 2.048}, {"member": "Mo(CO)5(thf) (Z = thf, tetrahydrofuran)", "PBE0-D3(BJ)": 2.041}, {"member": "Mo(CO)5(SMe2) (Z = SMe2, dimethyl sulfide)", "PBE0-D3(BJ)": 2.047}]}]}